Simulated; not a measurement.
{"series": "Guests put into the same voids of amorphous TiN, in which only the guest changes", "guest": "Pt", "host": "amorphous TiN", "what": "One extra Pt atom, put in turn into each cell's roomiest void and the roomiest that lies 4.5 Å or more from that, and the lowest way that was found out of the place in which it comes to rest. That can be the site of a host atom, which it has pushed away. These are single hops, often uphill or with neighbours moving too, and not a path across the film.", "method": "Plane-wave PAW DFT in our DFT code, in neutral cells at the host's own lattice, with a Gaussian smearing of 0.1 eV and no vibrational terms. r²SCAN relaxed the atoms to about 0.025 eV/Å, and ran climbing-image elastic bands to 0.06, at the one k-point (¼, ¼, ¼) and without the program's default test that a top has only one unstable direction. Its energies are single points with a search for lower electronic states, on a shifted 2×2×2 mesh, with a smooth cutoff centred on 570 eV, and are extrapolated to no smearing. PBEsol and RPBE have the same structures, scaled to the host's volume in that functional, with no relaxation or search of their own, so a very low barrier can come out negative. They start from r²SCAN's state, or for a foreign guest from V to Ni afresh, with a moment on it.", "search": "The learned potential PET-MAD-S 1.6 let the guest fall, up to six times, to any lower state that it found within 2 Å or behind a barrier under 0.3 eV. It then pulled it in up to 16 directions until it rested in a well 2 Å or more away, and relaxed up to six of those paths. r²SCAN ran up to four of the lowest. From r²SCAN's start, another learned potential then made bands to up to 32 points around the guest, and r²SCAN ran up to three of the lowest. Where r²SCAN met a lower start, both searches proposed again from there, for up to six rounds in all. r²SCAN's lowest band from the last start that moves the guest 1.8 Å or more is given, with any that ends in a well preferred.", "definitions": "The solution energy is the cell's with the guest, less the host's and that of an atom of the guest's element. Where the host relaxed to a lower state once the guest was taken out, that state is the reference (host_settled_by_eV). The barrier is the path's top over its start, and the top over the element is the sum of those two. Any settling of the glass along the path counts in its top and end. An element's reference is its crystal, relaxed in each functional: face-centred cubic Pt. A rate is (kT/h) exp(−barrier/kT), with that prefactor assumed, for a guest that is already at the start. It ignores the hop back, and so is no rate of diffusion. Neighbours lie within 0.45 Å of the sum of the two covalent radii. Charges and volumes are Bader's, and are null where the program warned of unstable basins at or beside the guest, and for Be, whose charges proved erratic. Moments are Hirshfeld's, and in a host that is otherwise no magnet a small one on the cell alone may be an artefact. atoms_near lists those within 3.6 Å of the guest, by their x, y and z from it in Å. band is at the one k-point, and gives each image's distance of the guest from its start in Å, and its energy in eV. Of the other bands, an unfinished one was usually stopped as too high, so its top is no saddle, and one to no well ends under 0.05 eV below its top. band's_warnings are the program's own codes. estimated_change_at_a_relaxed_volume_eV comes from the pressures and the bulk modulus, and isn't included in any value.", "lab_check": "This missed its check. It rests on three loose measurements of Cu's activation energy, with a mark of 25% on average. The last probably includes the energy of solution, and our mean top over the element is 58% under it. We found no value that we could use for amorphous Ta–N, Ta–Si–N, Ti–Si–N, W–N or a carbide. In 32 scored cases in metallic glasses the same barrier was on average 53% off, and too low in all. So these single hops' barriers and rates shouldn't be taken for those of long-range diffusion. No solution energy was checked.", "known_errors": "Sites differ, so in nitrides and carbides a case's mean solution energy has a standard error of about 0.24 eV (34% of its typical size), and its mean barrier one of 0.23 eV (18%). In other hosts those are 0.16 eV (26%) and 0.18 eV (16%). A missed path leaves a barrier too high, and a missed site leaves a solution energy too high and usually its barrier too low. A settling of the glass that no run exposed counts as binding, and leaves a solution energy too low. The later rounds of the search lowered the first round's top by over 0.1 eV in 161 of 791 voids. In 5% of hops the motion across the top is chiefly the host's, so the barrier of the guest's own step may differ. In 15 cases, a search twice as hard from another seed moved 90 solution energies by a mean of 0.24 eV (31% of their mean size): 22 down and 14 up by over 0.1 eV, and at worst by 2.0. It moved 88 barriers by a mean of 0.29 eV (22% of their mean size): 22 down and 24 up by over 0.1 eV, and at worst by 2.5. It moved those 15 cases' mean barriers by a mean of 0.16 eV (12% of their mean size). Going from the one k-point to the mesh moved 1309 barriers of voids and vacancies by a mean of 0.05 eV (5% of their mean size), and a 3×3×3 mesh then moved 16 voids' barriers by a mean of 0.02 eV (1% of their mean size). VASP's r²SCAN, on the same structures, differed from 23 barriers by a mean of 0.005 eV (0.5% of their mean size). The test of a top's order left 13 voids' barriers unchanged, 12 of them in metallic glasses. Three more, in trial cells of nitrides, gave no comparison, as the repeat found a lower start. No larger cell was tried.", "the_host": {"cells": "2 periodic cells with no surface, chosen from four or five for a low energy and no strong Bragg peak, though so small a cell can be partly ordered or demixed. Learned potentials quenched them from the melt (PET-MAD-S 1.6 at about 700 and 2000 K/ps), with springs to keep hot anions from pairing. The learned PET-MAD-S 1.6 annealed each briefly and kept whichever of 340 or more local disturbances, swaps of unlike atoms among them, lowered it, and r²SCAN relaxed it to about zero stress. Such a glass can still settle further, and a deposited film can be more porous, less pure or crystalline.", "atoms_in_a_cell": {"N": 60, "Ti": 60}, "in_r²SCAN_without_spin": {"density_g_cm3": 4.77, "one_cell's_rough_bulk_modulus_GPa": 200, "states_at_the_Fermi_level_per_eV_and_atom": 0.4, "mean_Bader_charges_e": {"N": -1.73, "Ti": 1.73}}}, "over_the_voids": {"solution_energy_eV": {"count": 4, "mean": {"r²SCAN": 0.48, "PBEsol": 0.47, "RPBE": 0.59}, "r²SCAN's_range": [1.43], "r²SCAN's_standard_error": 0.33, "methods'_agreement_beyond_0.05_eV": {"on_each_member's_sign": {"agree": 3, "disagree": 1}, "on_each_pair's_order": {"agree": 5, "disagree": 1}}}, "barrier_eV": {"count": 4, "mean": {"r²SCAN": 1.75, "PBEsol": 1.81, "RPBE": 1.57}, "r²SCAN's_range": [1.29], "r²SCAN's_standard_error": 0.36, "methods'_agreement_beyond_0.05_eV": {"on_each_member's_sign": {"agree": 4, "disagree": 0}, "on_each_pair's_order": {"agree": 5, "disagree": 1}}}, "top_over_the_element_eV": {"count": 4, "mean": {"r²SCAN": 2.23, "PBEsol": 2.27, "RPBE": 2.16}, "r²SCAN's_range": [1.69, 2.72], "r²SCAN's_standard_error": 0.28, "methods'_agreement_beyond_0.05_eV": {"on_each_member's_sign": {"agree": 4, "disagree": 0}, "on_each_pair's_order": {"agree": 4, "disagree": 0, "too_close_to_tell": 2}}}}, "voids": [{"cell": 1, "doubts": ["Some of these results are doubtful; see the notes after them."], "solution_energy_eV": {"r²SCAN": 0.23, "PBEsol": 0.16, "RPBE": 0.45}, "barrier_eV": {"r²SCAN": 1.56, "PBEsol": 1.62, "RPBE": 1.31}, "top_over_the_element_eV": {"r²SCAN": 1.79, "PBEsol": 1.78, "RPBE": 1.76}, "end_over_start_eV": {"r²SCAN": 1.33, "PBEsol": 1.74, "RPBE": 1.23}, "log10_of_the_hop's_rate_per_s": {"100 °C": {"r²SCAN": -8.2, "PBEsol": -9.0, "RPBE": -4.7, "spread": 4.3}, "400 °C": {"r²SCAN": 1.5, "PBEsol": 1.0, "RPBE": 3.4, "spread": 2.4}}, "in_r²SCAN": {"start's_distance_from_the_void_Å": 0.4, "at_the_start": {"neighbours": {"N": {"count": 2, "shortest_Å": 2.12, "mean_Å": 2.25}, "Ti": {"count": 9, "shortest_Å": 2.45, "mean_Å": 2.85}}, "charge_e": -1.13, "volume_Å³": 23.3, "moment_μB": 0.0}, "host_atoms_displaced_over_1_Å_at_the_start": {"N": 1}, "rise_in_the_cell's_pressure_on_insertion_GPa": 1.29, "estimated_change_at_a_relaxed_volume_eV": {"solution_energy": -0.03, "barrier": -0.14}, "at_the_top": {"neighbours": {"N": {"count": 2, "shortest_Å": 2.2, "mean_Å": 2.31}, "Ti": {"count": 8, "shortest_Å": 2.49, "mean_Å": 2.73}}, "charge_e": -1.05, "volume_Å³": 21.7, "moment_μB": 0.0}, "moving_most_across_the_top": "N, 3.0 Å from the guest", "at_the_end": {"neighbours": {"N": {"count": 1, "shortest_Å": 2.24, "mean_Å": 2.24}, "Ti": {"count": 8, "shortest_Å": 2.41, "mean_Å": 2.68}}, "charge_e": -1.44, "volume_Å³": 23.2, "moment_μB": 0.0}, "jump_Å": 3.33, "neighbours_left_behind": 9, "other_atoms_that_moved_over_1_Å": ["N 3.1", "N 2.5"], "band": [[0.0, 0.0], [0.1, 0.38], [0.2, 0.89], [1.0, 1.54], [1.7, 1.5], [1.8, 1.64], [1.9, 0.99], [1.9, 0.84], [2.1, 0.89], [3.0, 1.6], [3.3, 1.38]], "band's_warnings": ["neb_end_point"], "other_bands'_tops_eV": ["2.20", "2.20", "2.55 (unfinished)", "2.56 (unfinished)"], "moved_with_spin": false, "rise_in_the_cell's_pressure_from_start_to_top_GPa": 1.62}, "notes_on_the_results": {"doubts": ["The motion across the top is chiefly that of other atoms, so the barrier of the hopping atom's own step may differ."]}}, {"cell": 1, "took_the_site_of_a_host_atom": "N", "solution_energy_eV": {"r²SCAN": 1.43, "PBEsol": 1.49, "RPBE": 1.37}, "barrier_eV": {"r²SCAN": 1.29, "PBEsol": 1.27, "RPBE": 1.16}, "top_over_the_element_eV": {"r²SCAN": 2.72, "PBEsol": 2.76, "RPBE": 2.53}, "end_over_start_eV": {"r²SCAN": 1.07, "PBEsol": 1.1, "RPBE": 0.98}, "log10_of_the_hop's_rate_per_s": {"100 °C": {"r²SCAN": -4.5, "PBEsol": -4.2, "RPBE": -2.7, "spread": 1.8}, "400 °C": {"r²SCAN": 3.5, "PBEsol": 3.7, "RPBE": 4.5, "spread": 1.0}}, "in_r²SCAN": {"start's_distance_from_the_void_Å": 2.7, "at_the_start": {"neighbours": {"Ti": {"count": 9, "shortest_Å": 2.44, "mean_Å": 2.86}}, "charge_e": -1.16, "volume_Å³": 24.0, "moment_μB": 0.0, "atoms_near": "Ti -1.26 -1.90 -0.88; Ti -0.02 1.67 1.92; N 2.01 0.88 -1.36; N 1.79 0.67 1.75; Ti -2.02 0.81 -1.71; Ti 0.42 2.27 -1.55; N 0.58 -1.98 -2.03; Ti -2.19 -0.62 1.81; N 1.90 -1.91 1.20; Ti 1.02 -1.02 2.62; N 0.75 2.86 0.46; Ti 2.03 -2.14 -0.62; N -0.40 0.84 -2.92; Ti 1.17 -0.26 -2.83; N -0.72 0.04 3.08; Ti 2.64 1.81 0.35; N -2.79 -1.90 0.47; N -2.39 -1.20 -2.31"}, "host_atoms_displaced_over_1_Å_at_the_start": {"N": 2, "Ti": 1}, "rise_in_the_cell's_pressure_on_insertion_GPa": 3.28, "estimated_change_at_a_relaxed_volume_eV": {"solution_energy": -0.21, "barrier": -0.09}, "at_the_top": {"neighbours": {"N": {"count": 1, "shortest_Å": 2.39, "mean_Å": 2.39}, "Ti": {"count": 6, "shortest_Å": 2.31, "mean_Å": 2.74}}, "charge_e": -1.37, "volume_Å³": 28.6, "moment_μB": 0.0}, "moving_most_across_the_top": "the guest", "at_the_end": {"neighbours": {"Ti": {"count": 8, "shortest_Å": 2.4, "mean_Å": 2.75}}, "charge_e": -1.67, "volume_Å³": 28.0, "moment_μB": 0.0}, "jump_Å": 2.32, "neighbours_left_behind": 5, "other_atoms_that_moved_over_1_Å": ["Ti 1.0"], "band": [[0.0, 0.0], [0.0, 0.26], [0.1, 0.4], [0.3, 0.92], [0.6, 0.89], [0.8, 0.86], [1.5, 1.19], [2.1, 1.02], [2.2, 1.01], [2.3, 1.03]], "band's_warnings": ["neb_end_point"], "other_bands'_tops_eV": ["1.19", "1.21 (to no well)", "4.58 (unfinished)"], "moved_with_spin": false, "rise_in_the_cell's_pressure_from_start_to_top_GPa": 0.65}}, {"cell": 2, "doubts": ["Some of these results are doubtful; see the notes after them."], "solution_energy_eV": {"PBEsol": -0.16, "RPBE": 0.19}, "barrier_eV": {"PBEsol": 3.0, "RPBE": 2.44}, "top_over_the_element_eV": {"PBEsol": 2.83, "RPBE": 2.63}, "end_over_start_eV": {"PBEsol": 2.63, "RPBE": 2.15}, "log10_of_the_hop's_rate_per_s": {"100 °C": {"r²SCAN": -25.2, "PBEsol": -27.6, "RPBE": -20.1, "spread": 7.5}, "400 °C": {"r²SCAN": -8.0, "PBEsol": -9.3, "RPBE": -5.2, "spread": 4.1}}, "host_settled_by_eV": {"r²SCAN": 0.41}, "in_r²SCAN": {"start's_distance_from_the_void_Å": 0.7, "at_the_start": {"neighbours": {"N": {"count": 2, "shortest_Å": 2.17, "mean_Å": 2.2}, "Ti": {"count": 9, "shortest_Å": 2.53, "mean_Å": 2.91}}, "charge_e": -0.96, "volume_Å³": 22.2, "moment_μB": 0.0, "atoms_near": "N 1.15 0.70 -1.70; N -0.37 2.10 0.63; Ti -1.24 -1.92 1.08; Ti 2.49 0.66 0.11; Ti 1.77 -2.13 -0.15; Ti 0.62 2.59 -0.88; Ti 1.31 -0.79 2.48; Ti -1.49 1.40 2.14; N -2.32 -1.87 -0.50; N 0.65 -2.58 1.58; Ti -0.27 0.74 -3.02; Ti -2.29 1.85 -1.06; N -2.27 -0.62 2.16; N -1.03 -1.24 -2.99; Ti -3.35 -0.25 0.52; N 2.49 0.98 2.14; Ti 0.78 -2.00 -2.75; N -0.84 2.61 -2.19; N 3.11 -1.27 1.06; N 0.28 -3.32 -1.23"}, "host_atoms_displaced_over_1_Å_at_the_start": {"N": 1}, "rise_in_the_cell's_pressure_on_insertion_GPa": 0.5, "estimated_change_at_a_relaxed_volume_eV": {"solution_energy": -0.02, "barrier": -0.42}, "at_the_top": {"neighbours": {"N": {"count": 2, "shortest_Å": 2.16, "mean_Å": 2.2}, "Ti": {"count": 6, "shortest_Å": 2.38, "mean_Å": 2.66}}, "charge_e": -0.97, "volume_Å³": 24.6, "moment_μB": 0.0, "atoms_near": "N -0.99 0.00 1.92; N 2.17 0.47 -0.36; Ti 1.32 -0.68 -1.87; Ti -2.41 -0.12 0.10; Ti 0.35 1.38 2.00; Ti -0.34 -2.58 -0.90; Ti 1.32 2.34 -1.06; N -0.48 -1.47 -2.56; Ti -1.41 -1.88 1.97; N 1.48 2.78 1.00; N 1.83 -2.56 -1.03; Ti 3.19 -1.26 -0.03; N -0.46 -3.27 0.96"}, "moving_most_across_the_top": "the guest", "at_the_end": {"neighbours": {"N": {"count": 2, "shortest_Å": 2.13, "mean_Å": 2.18}, "Ti": {"count": 9, "shortest_Å": 2.47, "mean_Å": 2.78}}, "charge_e": -1.03, "volume_Å³": 20.7, "moment_μB": 0.0}, "jump_Å": 3.77, "neighbours_left_behind": 8, "other_atoms_that_moved_over_1_Å": ["N 1.5"], "band": [[0.0, 0.0], [0.0, -0.03], [0.1, 0.74], [0.2, 0.87], [0.6, 1.01], [1.2, 2.34], [1.8, 2.76], [2.5, 2.83], [3.1, 2.62], [3.4, 2.6], [3.8, 2.64]], "band's_warnings": ["neb_end_point"], "other_bands'_tops_eV": ["3.14", "3.40", "3.26 (unfinished)", "3.47 (unfinished)", "3.06 (unfinished)"], "moved_with_spin": false, "rise_in_the_cell's_pressure_from_start_to_top_GPa": 3.3}, "notes_on_the_results": {"doubts": ["The host settled by 0.4 eV around this guest, so its cell is no longer quite the one that other guests met."]}}, {"cell": 2, "solution_energy_eV": {"r²SCAN": 0.36, "PBEsol": 0.38, "RPBE": 0.34}, "barrier_eV": {"r²SCAN": 1.34, "PBEsol": 1.33, "RPBE": 1.39}, "top_over_the_element_eV": {"r²SCAN": 1.69, "PBEsol": 1.72, "RPBE": 1.73}, "end_over_start_eV": {"r²SCAN": 0.62, "PBEsol": 0.69, "RPBE": 0.66}, "log10_of_the_hop's_rate_per_s": {"100 °C": {"r²SCAN": -5.1, "PBEsol": -5.1, "RPBE": -5.9, "spread": 0.8}, "400 °C": {"r²SCAN": 3.1, "PBEsol": 3.2, "RPBE": 2.8, "spread": 0.4}}, "in_r²SCAN": {"start's_distance_from_the_void_Å": 1.3, "at_the_start": {"neighbours": {"N": {"count": 1, "shortest_Å": 2.33, "mean_Å": 2.33}, "Ti": {"count": 11, "shortest_Å": 2.49, "mean_Å": 2.98}}, "charge_e": -1.47, "volume_Å³": 25.1, "moment_μB": 0.0, "atoms_near": "N -2.07 -0.46 -0.97; Ti 1.74 -1.68 0.60; Ti -0.65 1.31 2.05; Ti 0.57 1.41 -2.08; Ti -1.57 -2.21 -0.08; N -2.19 1.69 0.72; N 0.30 -2.95 -0.32; Ti -2.91 -0.18 1.12; Ti 2.39 1.23 1.65; Ti -2.50 1.50 -1.32; Ti 1.31 -1.96 -2.16; Ti 2.97 0.52 -1.12; Ti -1.46 -0.57 -2.86; N 2.39 2.25 -0.06; N 3.26 -0.33 0.68; Ti -0.81 -1.70 2.77; N 0.99 0.83 3.11; N -1.92 -0.11 2.85; N 1.91 0.06 -2.87; N -1.15 1.38 -3.00; N 1.16 -2.37 2.40"}, "host_atoms_displaced_over_1_Å_at_the_start": {"N": 6, "Ti": 6}, "rise_in_the_cell's_pressure_on_insertion_GPa": 3.97, "estimated_change_at_a_relaxed_volume_eV": {"solution_energy": -0.31, "barrier": 0.05}, "at_the_top": {"neighbours": {"N": {"count": 2, "shortest_Å": 2.36, "mean_Å": 2.4}, "Ti": {"count": 7, "shortest_Å": 2.3, "mean_Å": 2.78}}, "charge_e": -1.14, "volume_Å³": 24.6, "moment_μB": 0.0, "atoms_near": "Ti -0.19 0.20 -2.28; N 2.06 1.14 0.22; N 0.32 -1.05 2.17; Ti -1.27 0.11 2.27; Ti 2.42 -0.53 -0.95; Ti 1.93 0.09 1.86; N -2.70 0.43 0.89; Ti 1.09 -2.61 0.90; Ti -1.80 2.29 0.54; N -0.60 1.95 2.40; N 1.30 -1.03 -2.80; N 2.83 -1.44 0.80; Ti -3.07 0.42 -1.08; N -2.83 -1.62 -0.87; Ti 1.94 2.38 -1.50; Ti 0.59 -2.88 -1.97; N -1.98 0.27 -2.95"}, "moving_most_across_the_top": "the guest", "at_the_end": {"neighbours": {"N": {"count": 1, "shortest_Å": 2.07, "mean_Å": 2.07}, "Ti": {"count": 7, "shortest_Å": 2.34, "mean_Å": 2.68}}, "charge_e": -1.22, "volume_Å³": 25.0, "moment_μB": 0.0}, "jump_Å": 2.26, "neighbours_left_behind": 8, "other_atoms_that_moved_over_1_Å": ["N 1.3"], "band": [[0.0, 0.0], [0.1, 0.01], [0.1, 0.33], [0.4, 0.63], [1.3, 1.3], [2.0, 0.79], [2.3, 0.59]], "band's_warnings": ["neb_end_point"], "other_bands'_tops_eV": ["1.37", "1.37", "1.60 (unfinished)", "2.86 (unfinished)"], "moved_with_spin": false, "rise_in_the_cell's_pressure_from_start_to_top_GPa": -0.36}}], "run_times": ["a search for paths on the learned potential PET-MAD-S 1.6 (121 atoms): 3,822 s on 16 vCPUs (Intel Xeon).", "r²SCAN relaxations and elastic bands in our DFT code, for a guest in a void, 9 runs (121 atoms): 665 to 3,603 s each on 16 vCPUs (AMD EPYC 9755, Intel Xeon, Intel Xeon 6975P-C).", "searches for saddles and their ends with a learned potential, and not DFT, 4 runs (121 atoms): 30 to 126 s each on one shared H100.", "searches for lower electronic states, and single points in r²SCAN, PBEsol and RPBE, in our DFT code, 2 runs (121 atoms): 5,638 to 5,643 s each on 16 vCPUs (AMD EPYC 9755).", "a search for paths on the learned potential PET-MAD-S 1.6, 2 runs (121 atoms): 3,183 to 3,289 s each on 4 vCPUs (AMD EPYC).", "r²SCAN relaxations and elastic bands in our DFT code, for a guest in a void (121 atoms): 37 s on one H100.", "searches for lower electronic states, and single points in r²SCAN, PBEsol and RPBE, in our DFT code, 3 runs (120 to 121 atoms): 63 to 136 s each on one H100.", "r²SCAN relaxation of an element's crystal in our DFT code (1 atoms): 10 s on 8 vCPUs (AMD EPYC).", "PBEsol relaxation of an element's crystal in our DFT code (1 atoms): 7 s on 8 vCPUs (AMD EPYC).", "RPBE relaxation of an element's crystal in our DFT code (1 atoms): 7 s on 8 vCPUs (AMD EPYC).", "searches for lower electronic states, and single points in r²SCAN, PBEsol and RPBE, in our DFT code, 2 runs (120 atoms): 42 to 46 s each on one H200."]}